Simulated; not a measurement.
{"material": "MoNi₄ on GaAs(001)", "family": "metallic compounds on III–V and II–VI semiconductors", "design": {"semiconductor": "GaAs", "face": "(001)", "contact": "MoNi4"}, "name": "MoNi₄ on GaAs(001)", "semiconductor": "GaAs", "semiconductor_face": "(001)", "contact": "MoNi4", "contact_structure": "relaxed from COD 1523776", "contact_space_group": "I4/m", "spin": "none, so any magnetic order is left out", "terminating_element": null, "segregated_element": null, "method": "Periodic cells of alternating semiconductor and contact, each with two interfaces and its own orientation of the contact, which takes the strain. The learned potential PET-MAD chose each cell's endings and arrangement. Our DFT code then relaxed all but the semiconductor's middle in r²SCAN (PAW, 480 eV). A barrier joins r²SCAN's Fermi level to the bulk's HSE06 band edges through the electrostatic potential in that middle, with spin–orbit coupling in the valence edge. It and the interface energy are means of the cell's two interfaces. The interface energy is against the bulk semiconductor and the strained contact, whose strain energy is the learned potential's, at the chemical potentials given, which are in the middle of any range that is left free, and against the pure element for any added atoms. That with no reservoir has each cell at the potentials that favour it least, of those that the two crystals allow. A relaxation has settled once its forces are under 0.12 eV/Å and the next step promises under 0.03 eV, or once they are under 0.35 eV/Å and two steps have gained under 0.03 eV.", "check_against_measurements": {"summary": "This method failed its comparison with measurements on such contacts. Against 47 published barriers of cleanly laid contacts on III–V crystals, nearly all pure metals and two on an antimony-covered face, it was 0.30 eV off (root mean square), and 0.19 eV too low on average. The difference between two contacts on one crystal was 0.22 eV off, which is worse than the 0.17 eV of predicting none, though the difference between two semiconductors under one metal did beat that. These compounds, the ordered alloys and interface energies are unchecked. So these values are this method's, and aren't known to be a real contact's.", "properties": {}}, "notes": ["arsenic's chemical potential is against its layers as r²SCAN relaxed them, which lie much further apart than in grey arsenic", "every interface is clean and at 0 K; the search lets the outer 3 to 4 Å of each crystal mix, which for a reactive metal can take up most or all of the contact, as that may be only 11 Å thick", "the search is short and can miss the lowest arrangement, and the barriers have no image lowering or band bending", "the k-mesh is shifted to leave out the zone's centre, so states at a band's very edge aren't sampled; a negative barrier means that the Fermi level lies in the band, and its size is rough", "VASP supplied the band edges' small steps from the k-mesh to the true extrema, and the spin–orbit shift"], "caution": "Some of these results are doubtful; see the notes after them.", "electron_barrier_eV": 0.74, "hole_barrier_eV": 0.48, "hse06_band_gap_eV": 1.23, "interface_energy_J_per_m2": 0.84, "interface_energy_with_no_reservoir_J_per_m2": 1.09, "values_are": "means over the cells", "cells_without_a_result": 0, "barrier_standard_error_eV": 0.07, "barrier_standard_error_is": "from the 0.14 eV by which such a contact's cells usually scatter", "chemical_potentials_against_the_elements_eV": {"Ga": -0.45, "As": -0.45, "Mo": -0.09, "Ni": -0.02}, "cells": [{"contact_face": "(110)", "contact_strains_percent": [0.0, -2.4], "area_angstrom2": 96.5, "formula": "As54Ga48Mo21Ni114", "electron_barrier_eV": 0.65, "hole_barrier_eV": 0.57, "interface_energy_J_per_m2": 0.67, "k_mesh": [4, 2, 1], "largest_force_eV_per_angstrom": 0.036, "relaxation_settled": true, "thickest_mixed_layer_angstrom": 1.3, "contact_atoms": 135, "contact_atoms_over_3.6_angstrom_from_the_semiconductors": 79, "structure_from_the_learned_potential": {"lattice_angstrom": [[-8.019, 0.0, 0.0], [-4.01, -12.029, 0.0], [2.121, -1.933, 39.019]], "species": ["Mo", "Mo", "Mo", "Mo", "Mo", "Mo", "Mo", "Ni", "Ni", "Ni", "Ni", "Ni", "Ni", "Ni", "Ni", "Ni", "Ni", "Ni", "Ni", "Ni", "Ni", "Ni", "Ni", "Ni", "Ni", "Ni", "Ni", "Ni", "Ni", "Ni", "Ni", "Ni", "Ni", "Ni", "Ni", "As", "As", "As", "As", "As", "As", "Ga", "Ni", "Ga", "Ga", "Ga", "Ga", "Ga", "As", "As", "As", "As", "As", "As", "Ga", "Ga", "Ga", "Ga", "Ga", "Ga", "As", "As", "As", "As", "As", "As", "Ga", "Ga", "Ga", "Ga", "Ga", "Ga", "As", "As", "As", "As", "As", "As", "Ga", "Ga", "Ga", "Ga", "Ga", "Ga", "As", "As", "As", "As", "As", "As", "Ga", "Ga", "Ga", "Ga", "Ga", "Ga", "As", "As", "As", "As", "As", "As", "Ga", "Ga", "Ga", "Ga", "Ga", "Ga", "As", "As", "As", "As", "As", "As", "Ga", "Ga", "Ga", "Ga", "Ga", "Ga", "As", "As", "As", "As", "As", "As", "Ga", "Ga", "Ga", "Ga", "Ga", "Ga", "Ni", "As", "As", "As", "As", "As", "As", "Ni", "Ni", "Ni", "Ni", "Ni", "Ni", "Ni", "Ni", "Ni", "Ni", "Ni", "Ni", "Ni", "Ni", "Ni", "Ni", "Ni", "Ni", "Ni", "Ni", "Ni", "Ni", "Ni", "Ni", "Ni", "Ni", "Ni", "Ni", "Mo", "Mo", "Mo", "Mo", "Mo", "Mo", "Mo", "Ni", "Ni", "Ni", "Ni", "Ni", "Ni", "Ni", "Ni", "Ni", "Ni", "Ni", "Ni", "Ni", "Ni", "Ni", "Ni", "Ni", "Ni", "Ni", "Ni", "Ni", "Ni", "Ni", "Ni", "Ni", "Ni", "Ni", "Ni", "Mo", "Mo", "Mo", "Mo", "Mo", "Mo", "Mo", "Ni", "Ni", "Ni", "Ni", "Ni", "Ni", "Ni", "Ni", "Ni", "Ni", "Ni", "Ni", "Ni", "Ni", "Ni", "Ni", "Ni", "Ni", "Ni", "Ni", "Ni", "Ni", "Ni", "Ni", "Ni", "Ni", "Ni", "Ni"], "cartesian_positions_angstrom": [[-3.78, -3.087, -15.386], [-7.791, -4.814, -15.382], [-7.789, -8.247, -15.382], [-7.794, -1.369, -15.386], [-7.789, -11.676, -15.387], [-3.782, -9.954, -15.383], [-3.784, -6.534, -15.368], [-10.194, -11.684, -14.569], [-6.188, -3.083, -14.558], [-2.177, -4.816, -14.552], [-10.198, -8.237, -14.547], [-6.182, -9.959, -14.554], [-2.171, -1.361, -14.552], [-6.182, -6.536, -14.543], [-4.598, -1.361, -13.786], [-4.611, -4.797, -13.779], [-8.605, -9.958, -13.782], [-8.617, -3.096, -13.775], [-4.604, -11.668, -13.78], [-8.61, -6.545, -13.771], [-4.604, -8.252, -13.766], [-10.938, -9.959, -12.961], [-6.965, -4.794, -12.944], [-6.975, -1.358, -12.951], [-2.944, -3.098, -12.945], [-6.987, -11.66, -12.936], [-2.965, -6.535, -12.922], [-6.969, -8.277, -12.922], [-5.418, -9.977, -12.102], [-5.384, -6.534, -12.072], [-1.366, -1.359, -12.06], [-9.402, -4.868, -12.057], [-9.396, -11.698, -12.063], [-5.404, -3.019, -12.055], [-9.397, -8.235, -12.038], [-11.807, -11.606, -11.566], [-3.865, -4.811, -11.557], [-3.768, -1.373, -11.552], [-7.769, -6.531, -11.544], [-7.854, -3.082, -11.54], [-7.945, -9.969, -11.462], [-3.802, -8.307, -11.455], [-10.258, -10.01, -10.322], [-9.963, -5.981, -9.966], [-5.914, -2.072, -9.889], [-5.868, -9.996, -9.817], [-1.858, -1.914, -9.805], [-5.836, -6.13, -9.797], [-10.107, -8.173, -8.756], [-10.052, -11.884, -8.739], [-1.982, -3.986, -8.48], [-5.983, -4.075, -8.449], [-5.997, -11.975, -8.398], [-6.038, -8.063, -8.362], [-8.118, -12.003, -7.147], [-8.157, -8.05, -7.136], [-11.934, -12.017, -7.109], [-3.946, -8.037, -7.09], [-8.005, -4.015, -7.044], [-3.981, -4.01, -7.036], [-8.044, -6.047, -5.688], [-7.999, -1.992, -5.676], [-3.987, -6.033, -5.668], [-4.022, -1.975, -5.688], [-8.053, -10.029, -5.687], [-3.981, -10.031, -5.668], [-6.015, -10.024, -4.253], [-6.015, -6.015, -4.253], [-10.024, -10.024, -4.253], [-10.024, -6.015, -4.253], [-2.005, -2.005, -4.253], [-6.015, -2.005, -4.253], [-6.015, -8.019, -2.835], [-6.015, -4.01, -2.835], [-10.024, -8.019, -2.835], [-2.005, -4.01, -2.835], [-2.005, 0.0, -2.835], [-6.015, 0.0, -2.835], [-4.01, -12.029, -1.418], [-4.01, -8.019, -1.418], [-8.019, -12.029, -1.418], [-8.019, -8.019, -1.418], [-8.019, -4.01, -1.418], [-4.01, -4.01, -1.418], [-4.01, -10.024, 0.0], [-4.01, -6.015, 0.0], [-8.019, -10.024, 0.0], [-8.019, -6.015, 0.0], [-8.019, -2.005, 0.0], [-4.01, -2.005, 0.0], [-6.015, -2.005, 1.418], [-10.024, -10.024, 1.418], [-2.005, -2.005, 1.418], [-6.015, -10.024, 1.418], [-6.015, -6.015, 1.418], [-2.005, -6.015, 1.418], [-10.024, -12.029, 2.835], [-10.024, -8.019, 2.835], [-6.015, -12.029, 2.835], [-6.015, -8.019, 2.835], [-6.015, -4.01, 2.835], [-2.005, -4.01, 2.835], [-4.01, -4.01, 4.253], [-8.019, -12.029, 4.253], [-8.019, -4.01, 4.253], [-4.01, -12.029, 4.253], [-4.01, -8.019, 4.253], [-8.019, -8.019, 4.253], [-4.005, -1.99, 5.708], [-7.993, -10.037, 5.714], [-8.04, -1.987, 5.695], [-4.005, -10.04, 5.642], [-4.038, -6.019, 5.653], [-8.048, -6.013, 5.648], [-10.053, -6.085, 7.046], [-6.053, -5.988, 7.05], [-10.058, -10.067, 7.074], [-6.034, -1.903, 7.104], [-5.942, -10.045, 7.131], [-2.007, -1.977, 7.169], [-6.088, -3.948, 8.462], [-2.06, -4.096, 8.471], [-5.987, -7.978, 8.463], [-10.009, -8.076, 8.49], [-9.924, -11.978, 8.607], [-1.824, 0.008, 8.684], [-7.968, -8.736, 9.758], [-4.076, -3.878, 9.877], [-8.076, -4.243, 9.904], [-7.86, -11.334, 9.936], [-3.978, -7.752, 9.896], [-11.773, -11.925, 10.246], [-5.81, -11.9, 11.4], [-5.616, -1.592, 11.7], [-9.578, -6.707, 11.704], [-5.624, -5.078, 11.764], [-1.637, -3.129, 11.77], [-9.703, -10.162, 11.771], [-5.688, -8.58, 11.801], [-4.024, -10.24, 12.09], [-3.979, -6.782, 12.06], [-8.002, -4.981, 12.123], [-7.987, -1.505, 12.128], [-4.005, -3.284, 12.131], [-8.05, -8.454, 12.179], [-8.116, -11.899, 12.254], [-2.439, -5.001, 13.075], [-6.46, -3.29, 13.092], [-6.498, -10.271, 13.098], [-2.483, -1.491, 13.106], [-10.489, -8.444, 13.107], [-10.504, -11.899, 13.13], [-6.462, -6.766, 13.111], [-4.849, -11.89, 13.837], [-8.81, -3.275, 13.918], [-4.795, -5.03, 13.917], [-8.822, -6.724, 13.922], [-4.829, -1.591, 13.933], [-4.802, -8.478, 13.927], [-8.838, -10.172, 13.945], [-3.235, -3.288, 14.681], [-3.237, -6.731, 14.688], [-7.244, -5.019, 14.687], [-7.256, -1.576, 14.702], [-7.248, -8.472, 14.696], [-11.267, -10.184, 14.703], [-7.273, -11.895, 14.729], [-1.634, -1.567, 15.512], [-5.645, -10.191, 15.514], [-9.649, -5.011, 15.517], [-5.642, -3.304, 15.527], [-9.653, -8.452, 15.532], [-5.636, -6.743, 15.53], [-9.66, -11.897, 15.549], [-4.032, -1.589, 16.349], [-4.037, -11.895, 16.331], [-8.043, -10.172, 16.353], [-4.024, -5.012, 16.333], [-8.039, -3.301, 16.335], [-4.028, -8.457, 16.338], [-8.035, -6.74, 16.334], [-6.458, -1.588, 17.16], [-6.459, -11.895, 17.163], [-10.467, -10.173, 17.161], [-6.454, -5.021, 17.154], [-2.442, -3.298, 17.152], [-6.452, -8.459, 17.154], [-2.445, -6.733, 17.152], [-4.841, -3.304, 17.948], [-0.832, -1.584, 17.944], [-8.85, -11.895, 17.955], [-4.838, -6.736, 17.944], [-8.85, -5.02, 17.941], [-4.842, -10.175, 17.943], [-8.85, -8.453, 17.948], [-7.267, -3.305, 18.761], [-3.256, -1.587, 18.764], [-11.278, -11.894, 18.757], [-7.265, -6.738, 18.758], [-3.255, -5.019, 18.759], [-7.266, -10.173, 18.764], [-3.256, -8.454, 18.76], [-5.658, -5.022, 19.582], [-1.648, -3.304, 19.58], [-5.658, -1.586, 19.583], [-5.657, -8.456, 19.58], [-9.667, -6.738, 19.581], [-5.657, -11.894, 19.58], [-9.667, -10.174, 19.583], [-4.048, -3.304, 20.405], [-8.057, -1.585, 20.401], [-8.057, -11.893, 20.405], [-4.047, -6.738, 20.404], [-8.057, -5.024, 20.405], [-4.048, -10.173, 20.4], [-8.057, -8.455, 20.404], [-6.473, -3.305, 21.219], [-2.463, -1.583, 21.217], [-10.483, -11.893, 21.212], [-6.473, -6.74, 21.219], [-2.463, -5.022, 21.22], [-6.471, -10.174, 21.217], [-10.482, -8.455, 21.22], [-4.858, -5.024, 22.008], [-8.865, -3.304, 22.006], [-4.858, -1.583, 22.005], [-4.856, -8.457, 22.007], [-8.868, -6.743, 22.01], [-4.856, -11.894, 22.002], [-8.867, -10.173, 22.007], [-7.284, -5.025, 22.83], [-3.272, -3.302, 22.822], [-7.283, -1.582, 22.818], [-7.283, -8.46, 22.828], [-3.274, -6.742, 22.83], [-7.284, -11.891, 22.824], [-11.295, -10.175, 22.814]]}, "structure_relaxed_in_r2scan": {"lattice_angstrom": [[-8.019, 0.0, 0.0], [-4.01, -12.029, 0.0], [2.124, -1.929, 39.039]], "species": ["Mo", "Mo", "Mo", "Mo", "Mo", "Mo", "Mo", "Ni", "Ni", "Ni", "Ni", "Ni", "Ni", "Ni", "Ni", "Ni", "Ni", "Ni", "Ni", "Ni", "Ni", "Ni", "Ni", "Ni", "Ni", "Ni", "Ni", "Ni", "Ni", "Ni", "Ni", "Ni", "Ni", "Ni", "Ni", "As", "As", "As", "As", "As", "As", "Ga", "Ni", "Ga", "Ga", "Ga", "Ga", "Ga", "As", "As", "As", "As", "As", "As", "Ga", "Ga", "Ga", "Ga", "Ga", "Ga", "As", "As", "As", "As", "As", "As", "Ga", "Ga", "Ga", "Ga", "Ga", "Ga", "As", "As", "As", "As", "As", "As", "Ga", "Ga", "Ga", "Ga", "Ga", "Ga", "As", "As", "As", "As", "As", "As", "Ga", "Ga", "Ga", "Ga", "Ga", "Ga", "As", "As", "As", "As", "As", "As", "Ga", "Ga", "Ga", "Ga", "Ga", "Ga", "As", "As", "As", "As", "As", "As", "Ga", "Ga", "Ga", "Ga", "Ga", "Ga", "As", "As", "As", "As", "As", "As", "Ga", "Ga", "Ga", "Ga", "Ga", "Ga", "Ni", "As", "As", "As", "As", "As", "As", "Ni", "Ni", "Ni", "Ni", "Ni", "Ni", "Ni", "Ni", "Ni", "Ni", "Ni", "Ni", "Ni", "Ni", "Ni", "Ni", "Ni", "Ni", "Ni", "Ni", "Ni", "Ni", "Ni", "Ni", "Ni", "Ni", "Ni", "Ni", "Mo", "Mo", "Mo", "Mo", "Mo", "Mo", "Mo", "Ni", "Ni", "Ni", "Ni", "Ni", "Ni", "Ni", "Ni", "Ni", "Ni", "Ni", "Ni", "Ni", "Ni", "Ni", "Ni", "Ni", "Ni", "Ni", "Ni", "Ni", "Ni", "Ni", "Ni", "Ni", "Ni", "Ni", "Ni", "Mo", "Mo", "Mo", "Mo", "Mo", "Mo", "Mo", "Ni", "Ni", "Ni", "Ni", "Ni", "Ni", "Ni", "Ni", "Ni", "Ni", "Ni", "Ni", "Ni", "Ni", "Ni", "Ni", "Ni", "Ni", "Ni", "Ni", "Ni", "Ni", "Ni", "Ni", "Ni", "Ni", "Ni", "Ni"], "cartesian_positions_angstrom": [[-3.786, -3.096, -15.39], [-7.798, -4.818, -15.387], [-7.795, -8.25, -15.392], [-7.8, -1.373, -15.393], [-7.796, -11.689, -15.395], [-3.788, -9.96, -15.392], [-3.79, -6.544, -15.379], [-10.203, -11.698, -14.566], [-6.199, -3.099, -14.552], [-2.19, -4.818, -14.546], [-10.21, -8.243, -14.548], [-6.2, -9.965, -14.547], [-2.184, -1.368, -14.548], [-6.192, -6.538, -14.54], [-4.604, -1.37, -13.794], [-4.605, -4.806, -13.782], [-8.612, -9.964, -13.796], [-8.619, -3.103, -13.784], [-4.612, -11.678, -13.798], [-8.617, -6.552, -13.787], [-4.605, -8.259, -13.782], [-10.955, -9.962, -12.979], [-6.969, -4.809, -12.942], [-6.977, -1.363, -12.964], [-2.95, -3.1, -12.944], [-6.994, -11.661, -12.934], [-2.964, -6.557, -12.931], [-6.97, -8.286, -12.924], [-5.415, -9.982, -12.094], [-5.37, -6.551, -12.056], [-1.365, -1.361, -12.052], [-9.424, -4.89, -12.051], [-9.408, -11.68, -12.061], [-5.415, -3.026, -12.045], [-9.404, -8.254, -12.042], [-11.791, -11.612, -11.571], [-3.843, -4.827, -11.549], [-3.766, -1.369, -11.549], [-7.76, -6.548, -11.55], [-7.842, -3.092, -11.543], [-7.938, -9.971, -11.466], [-3.798, -8.324, -11.45], [-10.253, -9.992, -10.272], [-9.892, -5.968, -9.95], [-5.873, -2.052, -9.891], [-5.849, -9.979, -9.823], [-1.842, -1.906, -9.811], [-5.822, -6.118, -9.805], [-10.102, -8.143, -8.756], [-10.044, -11.88, -8.729], [-1.967, -3.97, -8.47], [-5.973, -4.062, -8.451], [-5.997, -11.964, -8.398], [-6.046, -8.05, -8.359], [-8.12, -12.006, -7.148], [-8.164, -8.049, -7.134], [-11.925, -12.015, -7.112], [-3.943, -8.03, -7.099], [-7.993, -4.006, -7.037], [-3.975, -4.01, -7.034], [-8.043, -6.044, -5.682], [-8.001, -1.982, -5.666], [-3.99, -6.033, -5.662], [-4.02, -1.973, -5.682], [-8.049, -10.03, -5.679], [-3.985, -10.026, -5.666], [-6.015, -10.024, -4.253], [-6.015, -6.015, -4.253], [-10.024, -10.024, -4.253], [-10.024, -6.015, -4.253], [-2.005, -2.005, -4.253], [-6.015, -2.005, -4.253], [-6.015, -8.019, -2.835], [-6.015, -4.01, -2.835], [-10.024, -8.019, -2.835], [-2.005, -4.01, -2.835], [-2.005, 0.0, -2.835], [-6.015, 0.0, -2.835], [-4.01, -12.029, -1.418], [-4.01, -8.019, -1.418], [-8.019, -12.029, -1.418], [-8.019, -8.019, -1.418], [-8.019, -4.01, -1.418], [-4.01, -4.01, -1.418], [-4.01, -10.024, 0.0], [-4.01, -6.015, 0.0], [-8.019, -10.024, 0.0], [-8.019, -6.015, 0.0], [-8.019, -2.005, 0.0], [-4.01, -2.005, 0.0], [-6.015, -2.005, 1.418], [-10.024, -10.024, 1.418], [-2.005, -2.005, 1.418], [-6.015, -10.024, 1.418], [-6.015, -6.015, 1.418], [-2.005, -6.015, 1.418], [-10.024, -12.029, 2.835], [-10.024, -8.019, 2.835], [-6.015, -12.029, 2.835], [-6.015, -8.019, 2.835], [-6.015, -4.01, 2.835], [-2.005, -4.01, 2.835], [-4.01, -4.01, 4.253], [-8.019, -12.029, 4.253], [-8.019, -4.01, 4.253], [-4.01, -12.029, 4.253], [-4.01, -8.019, 4.253], [-8.019, -8.019, 4.253], [-4.009, -1.989, 5.702], [-7.997, -10.036, 5.704], [-8.045, -1.99, 5.683], [-4.01, -10.036, 5.642], [-4.043, -6.014, 5.638], [-8.06, -6.012, 5.643], [-10.07, -6.09, 7.039], [-6.057, -5.978, 7.027], [-10.059, -10.066, 7.074], [-6.042, -1.901, 7.096], [-5.95, -10.045, 7.137], [-2.007, -1.974, 7.164], [-6.117, -3.953, 8.44], [-2.092, -4.097, 8.448], [-6.014, -7.95, 8.438], [-10.024, -8.064, 8.482], [-9.923, -11.982, 8.601], [-1.807, -0.003, 8.673], [-7.976, -8.755, 9.732], [-4.116, -3.86, 9.867], [-8.117, -4.3, 9.88], [-7.855, -11.292, 9.91], [-4.019, -7.699, 9.86], [-11.775, -11.925, 10.244], [-5.839, -11.906, 11.372], [-5.62, -1.604, 11.711], [-9.576, -6.709, 11.71], [-5.617, -5.087, 11.769], [-1.62, -3.133, 11.764], [-9.724, -10.177, 11.788], [-5.671, -8.594, 11.794], [-4.042, -10.296, 12.113], [-3.96, -6.795, 12.036], [-7.985, -4.992, 12.096], [-8.004, -1.474, 12.13], [-3.985, -3.281, 12.111], [-8.045, -8.467, 12.168], [-8.135, -11.9, 12.24], [-2.413, -5.0, 13.083], [-6.443, -3.291, 13.102], [-6.481, -10.285, 13.103], [-2.468, -1.484, 13.104], [-10.467, -8.451, 13.12], [-10.494, -11.915, 13.163], [-6.431, -6.783, 13.12], [-4.839, -11.9, 13.872], [-8.801, -3.278, 13.918], [-4.774, -5.022, 13.923], [-8.804, -6.733, 13.928], [-4.81, -1.592, 13.947], [-4.788, -8.487, 13.931], [-8.827, -10.177, 13.959], [-3.214, -3.286, 14.678], [-3.22, -6.735, 14.68], [-7.228, -5.023, 14.677], [-7.241, -1.592, 14.711], [-7.229, -8.483, 14.691], [-11.251, -10.186, 14.705], [-7.255, -11.897, 14.732], [-1.624, -1.573, 15.532], [-5.632, -10.194, 15.536], [-9.632, -5.02, 15.525], [-5.628, -3.308, 15.539], [-9.641, -8.456, 15.544], [-5.621, -6.744, 15.532], [-9.643, -11.9, 15.564], [-4.027, -1.59, 16.355], [-4.029, -11.9, 16.336], [-8.036, -10.175, 16.359], [-4.018, -5.017, 16.33], [-8.036, -3.308, 16.335], [-4.023, -8.459, 16.339], [-8.028, -6.746, 16.33], [-6.45, -1.598, 17.164], [-6.447, -11.9, 17.171], [-10.46, -10.173, 17.163], [-6.446, -5.029, 17.148], [-2.432, -3.305, 17.15], [-6.44, -8.459, 17.154], [-2.436, -6.734, 17.15], [-4.83, -3.312, 17.962], [-0.822, -1.591, 17.959], [-8.839, -11.899, 17.972], [-4.829, -6.736, 17.957], [-8.842, -5.025, 17.955], [-4.831, -10.176, 17.958], [-8.84, -8.452, 17.962], [-7.256, -3.313, 18.774], [-3.244, -1.591, 18.776], [-11.264, -11.9, 18.767], [-7.252, -6.741, 18.774], [-3.242, -5.023, 18.774], [-7.253, -10.176, 18.774], [-3.244, -8.454, 18.771], [-5.654, -5.025, 19.592], [-1.644, -3.309, 19.59], [-5.654, -1.591, 19.594], [-5.653, -8.458, 19.589], [-9.662, -6.741, 19.592], [-5.653, -11.899, 19.592], [-9.665, -10.175, 19.593], [-4.053, -3.31, 20.416], [-8.062, -1.59, 20.409], [-8.062, -11.896, 20.417], [-4.052, -6.74, 20.413], [-8.063, -5.027, 20.414], [-4.054, -10.176, 20.409], [-8.062, -8.458, 20.413], [-6.48, -3.312, 21.225], [-2.465, -1.59, 21.225], [-10.49, -11.898, 21.215], [-6.477, -6.743, 21.228], [-2.467, -5.028, 21.229], [-6.473, -10.176, 21.224], [-10.488, -8.458, 21.225], [-4.861, -5.029, 22.027], [-8.867, -3.309, 22.026], [-4.86, -1.589, 22.022], [-4.858, -8.457, 22.026], [-8.871, -6.746, 22.029], [-4.861, -11.899, 22.022], [-8.868, -10.176, 22.022], [-7.28, -5.031, 22.852], [-3.269, -3.309, 22.843], [-7.281, -1.585, 22.836], [-7.28, -8.462, 22.846], [-3.268, -6.744, 22.854], [-7.283, -11.896, 22.844], [-11.294, -10.18, 22.832]]}}, {"contact_face": "(001)", "contact_strains_percent": [0.0, 0.0], "area_angstrom2": 64.3, "formula": "As36Ga32Mo13Ni63", "electron_barrier_eV": 0.82, "hole_barrier_eV": 0.4, "interface_energy_J_per_m2": 0.99, "rough_electron_barriers_at_the_semiconductors_upper_and_lower_faces_from_the_field_in_its_middle_eV": [0.7, 0.95], "k_mesh": [4, 4, 1], "largest_force_eV_per_angstrom": 0.051, "relaxation_settled": true, "thickest_mixed_layer_angstrom": 1.9, "contact_atoms": 76, "contact_atoms_over_3.6_angstrom_from_the_semiconductors": 40, "structure_from_the_learned_potential": {"lattice_angstrom": [[8.019, 0.0, 0.0], [0.0, 8.019, 0.0], [1.687, 2.486, 36.834]], "species": ["Ni", "Ni", "Mo", "Mo", "Ni", "Ni", "Ni", "Ni", "Ni", "Ni", "As", "As", "Ni", "Ni", "Ni", "Ni", "As", "As", "Ni", "Ni", "Ga", "Ga", "Ga", "Ga", "As", "As", "As", "As", "Ga", "Ga", "Ga", "Ga", "As", "As", "As", "As", "Ga", "Ga", "Ga", "Ga", "As", "As", "As", "As", "Ga", "Ga", "Ga", "Ga", "As", "As", "As", "As", "Ga", "Ga", "Ga", "Ga", "As", "As", "As", "As", "Ga", "Ga", "Ga", "Ga", "As", "As", "As", "As", "Ga", "Ga", "Ga", "Ga", "As", "As", "As", "As", "Ga", "Ga", "Ga", "Ga", "Ni", "As", "As", "As", "Ni", "Ni", "Ni", "Ni", "Ni", "Ni", "Ni", "Ni", "Mo", "As", "Mo", "Ni", "Ni", "Ni", "Ni", "Ni", "Mo", "Ni", "Ni", "Ni", "Mo", "Mo", "Ni", "Ni", "Ni", "Ni", "Ni", "Ni", "Ni", "Ni", "Mo", "Mo", "Ni", "Ni", "Ni", "Ni", "Ni", "Ni", "Ni", "Ni", "Mo", "Mo", "Ni", "Ni", "Ni", "Ni", "Ni", "Ni", "Ni", "Ni", "Mo", "Mo", "Ni", "Ni", "Ni", "Ni", "Ni", "Ni", "Ni", "Ni"], "cartesian_positions_angstrom": [[0.011, 1.789, -13.784], [4.021, 5.799, -13.785], [7.157, 4.218, -13.771], [3.148, 0.209, -13.77], [4.833, 3.341, -13.738], [0.823, 7.35, -13.737], [1.536, 4.943, -13.683], [5.546, 0.933, -13.683], [2.387, 2.598, -13.642], [6.397, 6.608, -13.642], [7.413, 0.187, -12.12], [3.403, 4.196, -12.121], [6.402, 2.442, -12.043], [2.393, 6.451, -12.043], [5.607, 4.985, -11.94], [1.598, 0.975, -11.94], [4.54, 7.327, -11.805], [0.528, 3.319, -11.804], [4.011, 1.805, -11.768], [0.002, 5.814, -11.767], [2.502, 1.989, -9.921], [6.512, 5.999, -9.921], [5.549, 2.025, -9.902], [1.539, 6.035, -9.902], [2.03, 4.004, -8.541], [6.039, 8.014, -8.541], [1.98, 8.026, -8.51], [5.99, 4.016, -8.51], [4.019, 7.966, -7.113], [0.009, 3.957, -7.113], [3.998, 4.053, -7.073], [8.008, 0.043, -7.073], [4.008, 6.019, -5.64], [4.012, 1.993, -5.701], [8.022, 6.002, -5.701], [8.018, 2.009, -5.64], [6.015, 2.005, -4.253], [6.015, 6.015, -4.253], [2.005, 2.005, -4.253], [2.005, 6.015, -4.253], [6.015, 4.01, -2.835], [6.015, 0.0, -2.835], [2.005, 4.01, -2.835], [2.005, 0.0, -2.835], [0.0, 0.0, -1.418], [0.0, 4.01, -1.418], [4.01, 0.0, -1.418], [4.01, 4.01, -1.418], [0.0, 2.005, 0.0], [0.0, 6.015, 0.0], [4.01, 2.005, 0.0], [4.01, 6.015, 0.0], [2.005, 6.015, 1.418], [2.005, 2.005, 1.418], [6.015, 6.015, 1.418], [6.015, 2.005, 1.418], [2.005, 0.0, 2.835], [2.005, 4.01, 2.835], [6.015, 0.0, 2.835], [6.015, 4.01, 2.835], [4.01, 4.01, 4.253], [4.01, 0.0, 4.253], [8.019, 4.01, 4.253], [8.019, 0.0, 4.253], [3.984, 6.011, 5.678], [3.979, 2.024, 5.735], [8.023, 5.968, 5.633], [8.062, 2.042, 5.668], [6.029, 5.89, 7.029], [6.062, 2.098, 7.058], [1.962, 5.947, 7.108], [1.963, 2.092, 7.228], [6.357, 7.988, 8.277], [1.777, 7.968, 8.504], [5.88, 4.002, 8.609], [1.865, 4.123, 8.757], [4.104, 7.763, 8.991], [7.646, 4.63, 10.224], [3.903, 3.943, 10.245], [7.294, 7.707, 10.561], [1.553, 0.302, 10.8], [3.976, 1.248, 10.919], [4.759, 6.431, 11.096], [0.756, 2.49, 11.153], [6.762, 5.907, 12.187], [5.652, 0.246, 12.434], [7.199, 3.481, 12.517], [1.634, 4.292, 12.535], [3.244, 7.476, 12.538], [4.0, 4.932, 12.532], [-0.029, 0.94, 12.606], [2.442, 1.88, 12.616], [4.892, 2.697, 12.66], [1.014, 6.696, 12.716], [4.903, 6.658, 14.292], [0.027, 5.077, 14.284], [5.711, 4.341, 14.287], [6.478, 1.836, 14.295], [7.239, 7.45, 14.3], [4.079, 1.043, 14.31], [0.829, 2.684, 14.333], [3.252, 3.462, 14.322], [2.501, 5.834, 14.33], [1.679, 0.268, 14.355], [0.859, 6.669, 16.087], [4.873, 2.666, 16.071], [7.259, 3.486, 16.061], [3.287, 7.466, 16.054], [0.046, 1.051, 16.065], [4.073, 5.06, 16.061], [2.466, 1.85, 16.061], [6.488, 5.869, 16.08], [1.659, 4.272, 16.066], [5.69, 0.251, 16.055], [0.86, 2.658, 17.824], [4.874, 6.673, 17.831], [7.274, 7.482, 17.834], [3.26, 3.467, 17.821], [0.052, 5.058, 17.835], [4.067, 1.052, 17.814], [2.477, 5.857, 17.826], [6.483, 1.853, 17.822], [1.679, 0.259, 17.823], [5.678, 4.275, 17.831], [0.868, 6.666, 19.585], [4.872, 2.657, 19.584], [7.268, 3.468, 19.585], [3.262, 7.481, 19.584], [0.058, 1.05, 19.586], [4.065, 5.059, 19.587], [2.476, 1.852, 19.586], [6.485, 5.863, 19.594], [1.669, 4.269, 19.586], [5.679, 0.266, 19.587], [0.851, 2.653, 21.336], [4.86, 6.663, 21.336], [7.273, 7.492, 21.337], [3.262, 3.481, 21.338], [0.052, 5.046, 21.351], [4.061, 1.038, 21.352], [2.479, 5.864, 21.346], [6.488, 1.856, 21.346], [1.677, 0.269, 21.36], [5.685, 4.278, 21.36]]}, "structure_relaxed_in_r2scan": {"lattice_angstrom": [[8.019, 0.0, 0.0], [0.0, 8.019, 0.0], [1.697, 2.504, 36.85]], "species": ["Ni", "Ni", "Mo", "Mo", "Ni", "Ni", "Ni", "Ni", "Ni", "Ni", "As", "As", "Ni", "Ni", "Ni", "Ni", "As", "As", "Ni", "Ni", "Ga", "Ga", "Ga", "Ga", "As", "As", "As", "As", "Ga", "Ga", "Ga", "Ga", "As", "As", "As", "As", "Ga", "Ga", "Ga", "Ga", "As", "As", "As", "As", "Ga", "Ga", "Ga", "Ga", "As", "As", "As", "As", "Ga", "Ga", "Ga", "Ga", "As", "As", "As", "As", "Ga", "Ga", "Ga", "Ga", "As", "As", "As", "As", "Ga", "Ga", "Ga", "Ga", "As", "As", "As", "As", "Ga", "Ga", "Ga", "Ga", "Ni", "As", "As", "As", "Ni", "Ni", "Ni", "Ni", "Ni", "Ni", "Ni", "Ni", "Mo", "As", "Mo", "Ni", "Ni", "Ni", "Ni", "Ni", "Mo", "Ni", "Ni", "Ni", "Mo", "Mo", "Ni", "Ni", "Ni", "Ni", "Ni", "Ni", "Ni", "Ni", "Mo", "Mo", "Ni", "Ni", "Ni", "Ni", "Ni", "Ni", "Ni", "Ni", "Mo", "Mo", "Ni", "Ni", "Ni", "Ni", "Ni", "Ni", "Ni", "Ni", "Mo", "Mo", "Ni", "Ni", "Ni", "Ni", "Ni", "Ni", "Ni", "Ni"], "cartesian_positions_angstrom": [[0.006, 1.784, -13.809], [4.015, 5.795, -13.809], [7.13, 4.207, -13.784], [3.121, 0.197, -13.783], [4.816, 3.316, -13.754], [0.806, 7.326, -13.752], [1.518, 4.923, -13.685], [5.528, 0.915, -13.687], [2.381, 2.588, -13.643], [6.389, 6.599, -13.642], [7.415, 0.194, -12.146], [3.406, 4.205, -12.146], [6.407, 2.448, -12.064], [2.397, 6.458, -12.064], [5.621, 4.943, -11.936], [1.609, 0.936, -11.935], [4.61, 7.295, -11.894], [0.601, 3.284, -11.894], [4.017, 1.82, -11.778], [0.007, 5.83, -11.778], [2.524, 1.975, -9.928], [6.533, 5.984, -9.928], [5.534, 2.043, -9.911], [1.525, 6.053, -9.911], [2.025, 4.004, -8.554], [6.035, 8.013, -8.554], [1.975, 8.024, -8.488], [5.985, 4.014, -8.488], [4.025, 7.974, -7.114], [0.015, 3.964, -7.114], [3.987, 4.053, -7.07], [7.997, 0.043, -7.07], [4.006, 6.024, -5.643], [4.013, 1.995, -5.696], [8.023, 6.004, -5.696], [8.016, 2.014, -5.643], [6.015, 2.005, -4.253], [6.015, 6.015, -4.253], [2.005, 2.005, -4.253], [2.005, 6.015, -4.253], [6.015, 4.01, -2.835], [6.015, 0.0, -2.835], [2.005, 4.01, -2.835], [2.005, 0.0, -2.835], [0.0, 0.0, -1.418], [0.0, 4.01, -1.418], [4.01, 0.0, -1.418], [4.01, 4.01, -1.418], [0.0, 2.005, 0.0], [0.0, 6.015, 0.0], [4.01, 2.005, 0.0], [4.01, 6.015, 0.0], [2.005, 6.015, 1.418], [2.005, 2.005, 1.418], [6.015, 6.015, 1.418], [6.015, 2.005, 1.418], [2.005, 0.0, 2.835], [2.005, 4.01, 2.835], [6.015, 0.0, 2.835], [6.015, 4.01, 2.835], [4.01, 4.01, 4.253], [4.01, 0.0, 4.253], [8.019, 4.01, 4.253], [8.019, 0.0, 4.253], [3.994, 6.014, 5.672], [3.977, 2.022, 5.731], [8.03, 5.973, 5.628], [8.061, 2.04, 5.667], [6.038, 5.892, 7.029], [6.059, 2.099, 7.056], [1.972, 5.946, 7.088], [1.962, 2.099, 7.232], [6.362, 7.991, 8.28], [1.797, 7.964, 8.49], [5.874, 4.005, 8.6], [1.858, 4.139, 8.751], [4.114, 7.766, 9.022], [7.657, 4.596, 10.227], [3.898, 3.961, 10.247], [7.297, 7.749, 10.572], [1.574, 0.3, 10.797], [3.996, 1.229, 10.951], [4.789, 6.423, 11.134], [0.75, 2.467, 11.169], [6.826, 5.905, 12.17], [5.654, 0.238, 12.446], [7.203, 3.489, 12.527], [1.61, 4.293, 12.535], [3.254, 7.483, 12.556], [3.982, 4.927, 12.537], [-0.027, 0.921, 12.626], [2.445, 1.879, 12.63], [4.894, 2.719, 12.645], [1.034, 6.705, 12.727], [4.89, 6.66, 14.31], [0.029, 5.074, 14.299], [5.72, 4.341, 14.293], [6.47, 1.837, 14.293], [7.236, 7.44, 14.313], [4.093, 1.054, 14.322], [0.83, 2.684, 14.349], [3.26, 3.46, 14.311], [2.495, 5.828, 14.343], [1.68, 0.26, 14.378], [0.857, 6.662, 16.093], [4.874, 2.667, 16.079], [7.262, 3.484, 16.07], [3.298, 7.464, 16.061], [0.04, 1.056, 16.065], [4.078, 5.061, 16.071], [2.459, 1.849, 16.063], [6.482, 5.861, 16.094], [1.657, 4.26, 16.069], [5.694, 0.241, 16.066], [0.861, 2.656, 17.832], [4.875, 6.673, 17.838], [7.28, 7.48, 17.843], [3.266, 3.468, 17.827], [0.046, 5.062, 17.846], [4.065, 1.062, 17.819], [2.467, 5.852, 17.831], [6.476, 1.855, 17.832], [1.679, 0.247, 17.823], [5.675, 4.264, 17.84], [0.87, 6.667, 19.589], [4.87, 2.655, 19.591], [7.275, 3.468, 19.594], [3.271, 7.485, 19.59], [0.056, 1.053, 19.586], [4.062, 5.063, 19.591], [2.47, 1.851, 19.591], [6.48, 5.867, 19.601], [1.665, 4.259, 19.595], [5.674, 0.255, 19.597], [0.847, 2.643, 21.339], [4.857, 6.654, 21.34], [7.283, 7.501, 21.344], [3.268, 3.487, 21.342], [0.057, 5.05, 21.366], [4.065, 1.042, 21.368], [2.474, 5.873, 21.351], [6.481, 1.865, 21.349], [1.678, 0.263, 21.368], [5.685, 4.272, 21.368]]}}, {"contact_face": "(100)", "contact_strains_percent": [0.0, -3.4], "area_angstrom2": 96.5, "formula": "As53Ga48Mo20Ni100", "electron_barrier_eV": 0.78, "hole_barrier_eV": 0.44, "interface_energy_J_per_m2": 0.91, "rough_electron_barriers_at_the_semiconductors_upper_and_lower_faces_from_the_field_in_its_middle_eV": [0.68, 0.88], "k_mesh": [6, 2, 1], "largest_force_eV_per_angstrom": 0.07, "relaxation_settled": true, "thickest_mixed_layer_angstrom": 1.5, "contact_atoms": 120, "contact_atoms_over_3.6_angstrom_from_the_semiconductors": 67, "structure_from_the_learned_potential": {"lattice_angstrom": [[4.01, 4.01, 0.0], [-12.029, 12.029, 0.0], [-5.764, 4.587, 37.066]], "species": ["Ni", "Ni", "Ni", "Ni", "Ni", "Mo", "Mo", "Mo", "Mo", "Mo", "Ni", "Ni", "Ni", "Ni", "Ni", "Ni", "Ni", "Ni", "Ni", "Ni", "Ni", "Ni", "Ni", "Ni", "Ni", "Ni", "Ni", "Ni", "Ni", "Ni", "As", "As", "As", "As", "As", "Ga", "Ga", "Ga", "Ga", "Ga", "Ga", "As", "As", "As", "As", "As", "As", "Ga", "Ga", "Ga", "Ga", "Ga", "Ga", "As", "As", "As", "As", "As", "As", "Ga", "Ga", "Ga", "Ga", "Ga", "Ga", "As", "As", "As", "As", "As", "As", "Ga", "Ga", "Ga", "Ga", "Ga", "Ga", "As", "As", "As", "As", "As", "As", "Ga", "Ga", "Ga", "Ga", "Ga", "Ga", "As", "As", "As", "As", "As", "As", "Ga", "Ga", "Ga", "Ga", "Ga", "Ga", "As", "As", "As", "As", "As", "As", "Ga", "Ga", "Ga", "Ga", "Ga", "Ga", "As", "As", "As", "As", "As", "As", "Ga", "Ga", "Ga", "Ni", "Ga", "Ga", "Ga", "Ni", "As", "As", "As", "As", "As", "Ni", "Ni", "Ni", "Ni", "As", "Ni", "Ni", "Ni", "Ni", "Ni", "Ni", "Ni", "Ni", "Ni", "Ni", "Ni", "Ni", "Ni", "Ni", "Mo", "Mo", "Mo", "Mo", "Mo", "Ni", "Ni", "Ni", "Ni", "Ni", "Ni", "Ni", "Ni", "Ni", "Ni", "Ni", "Ni", "Ni", "Ni", "Ni", "Ni", "Ni", "Ni", "Ni", "Ni", "Mo", "Mo", "Mo", "Mo", "Mo", "Ni", "Ni", "Ni", "Ni", "Ni", "Ni", "Ni", "Ni", "Ni", "Ni", "Ni", "Ni", "Ni", "Ni", "Ni", "Ni", "Ni", "Ni", "Ni", "Ni", "Mo", "Mo", "Mo", "Mo", "Mo", "Ni", "Ni", "Ni", "Ni", "Ni", "Ni", "Ni", "Ni", "Ni", "Ni", "Ni", "Ni", "Ni", "Ni", "Ni"], "cartesian_positions_angstrom": [[-9.091, 11.328, -14.768], [-6.644, 8.889, -14.779], [-4.257, 6.472, -14.754], [-1.848, 4.069, -14.705], [0.514, 1.7, -14.688], [-6.638, 11.335, -14.176], [-1.852, 6.5, -14.15], [-4.239, 8.894, -14.159], [-9.087, 13.739, -14.125], [0.55, 4.089, -14.08], [0.551, 6.471, -13.621], [-4.244, 11.295, -13.653], [-6.676, 13.719, -13.635], [-1.878, 8.916, -13.594], [2.944, 4.08, -13.545], [-8.226, 9.711, -13.163], [-10.665, 12.14, -13.053], [-5.832, 7.322, -13.076], [-3.438, 4.899, -13.053], [-1.027, 2.522, -12.923], [-5.875, 9.719, -12.427], [-8.198, 12.136, -12.41], [-3.435, 7.322, -12.343], [-1.097, 4.942, -12.254], [1.388, 2.424, -12.196], [-1.051, 7.387, -11.844], [1.399, 4.897, -11.739], [-5.779, 12.136, -11.794], [-3.494, 9.844, -11.723], [-8.153, 14.477, -11.687], [-9.716, 10.553, -11.682], [-7.424, 8.198, -11.583], [-5.024, 5.764, -11.55], [-2.798, 3.216, -11.513], [-0.222, 0.793, -11.456], [-0.088, 3.511, -10.498], [-5.318, 9.886, -10.105], [-1.876, 6.095, -10.08], [-9.623, 14.043, -9.863], [-6.885, 14.011, -9.603], [-2.529, 9.955, -9.539], [-1.874, 4.042, -8.66], [-6.035, 11.91, -8.658], [1.954, 4.158, -8.653], [-5.972, 8.061, -8.474], [-10.088, 12.04, -8.472], [-2.025, 7.912, -8.396], [-8.057, 8.084, -7.15], [0.061, 4.045, -7.109], [-8.042, 11.953, -7.116], [-3.931, 3.949, -7.131], [3.925, 4.093, -7.1], [-4.03, 7.952, -6.979], [-8.03, 10.01, -5.652], [-8.021, 14.031, -5.727], [-3.996, 5.936, -5.653], [-4.014, 10.053, -5.697], [-0.018, 2.05, -5.659], [0.023, 6.009, -5.659], [-6.015, 6.015, -4.253], [-6.015, 10.024, -4.253], [-2.005, 2.005, -4.253], [-2.005, 6.015, -4.253], [-10.024, 10.024, -4.253], [-10.024, 14.034, -4.253], [-6.015, 8.019, -2.835], [-6.015, 12.029, -2.835], [-2.005, 4.01, -2.835], [-2.005, 8.019, -2.835], [-10.024, 12.029, -2.835], [2.005, 4.01, -2.835], [-4.01, 4.01, -1.418], [-4.01, 8.019, -1.418], [0.0, 0.0, -1.418], [0.0, 4.01, -1.418], [-8.019, 8.019, -1.418], [-8.019, 12.029, -1.418], [-4.01, 6.015, 0.0], [-4.01, 10.024, 0.0], [0.0, 2.005, 0.0], [0.0, 6.015, 0.0], [-8.019, 10.024, 0.0], [-8.019, 14.034, 0.0], [-2.005, 2.005, 1.418], [-2.005, 6.015, 1.418], [-10.024, 10.024, 1.418], [2.005, 2.005, 1.418], [-6.015, 6.015, 1.418], [-6.015, 10.024, 1.418], [-2.005, 4.01, 2.835], [-2.005, 8.019, 2.835], [-10.024, 12.029, 2.835], [2.005, 4.01, 2.835], [-6.015, 8.019, 2.835], [-6.015, 12.029, 2.835], [0.0, 0.0, 4.253], [0.0, 4.01, 4.253], [-8.019, 8.019, 4.253], [-8.019, 12.029, 4.253], [-4.01, 4.01, 4.253], [-4.01, 8.019, 4.253], [-0.012, 2.012, 5.678], [0.036, 5.997, 5.718], [-8.004, 10.036, 5.624], [-8.031, 14.034, 5.703], [-4.04, 6.017, 5.685], [-4.026, 10.025, 5.659], [-6.036, 10.086, 7.057], [-9.965, 10.017, 7.051], [-2.02, 5.957, 7.068], [-6.064, 6.04, 7.102], [1.952, 2.057, 7.127], [-1.947, 2.023, 7.187], [-1.966, 7.98, 8.433], [-5.779, 12.038, 8.5], [-6.116, 8.13, 8.49], [-10.077, 12.002, 8.446], [-2.016, 4.015, 8.632], [1.978, 4.012, 8.661], [-7.912, 12.748, 9.44], [-4.026, 7.944, 9.731], [-0.059, 7.649, 10.028], [-9.924, 11.638, 10.736], [-0.061, 4.483, 10.088], [-8.167, 15.33, 10.081], [-7.542, 8.369, 10.542], [-5.778, 11.802, 10.854], [-5.32, 6.145, 11.07], [-7.826, 11.099, 11.572], [-4.753, 9.765, 11.475], [-2.493, 6.148, 11.635], [-10.211, 13.721, 11.656], [1.795, 4.028, 11.708], [-7.707, 13.618, 11.747], [-0.145, 6.071, 11.79], [-2.796, 8.53, 11.873], [-1.886, 2.288, 12.287], [-4.216, 4.56, 12.336], [-2.961, 11.008, 12.426], [-11.753, 12.03, 12.446], [-9.258, 9.54, 12.427], [-6.745, 9.421, 12.816], [-4.395, 7.027, 13.072], [0.269, 2.422, 13.154], [-1.843, 4.507, 13.126], [-9.3, 11.991, 13.122], [-6.803, 11.917, 13.532], [-9.269, 14.398, 13.666], [-1.89, 7.021, 13.674], [0.431, 4.703, 13.785], [-4.403, 9.438, 13.708], [-1.948, 9.444, 14.198], [-6.844, 14.337, 14.162], [2.792, 4.719, 14.309], [-4.425, 11.923, 14.197], [0.472, 7.068, 14.308], [-6.002, 7.892, 14.72], [-8.376, 10.321, 14.715], [-3.533, 5.466, 14.782], [-10.841, 12.764, 14.815], [-1.155, 3.112, 14.968], [-8.412, 12.723, 15.343], [1.222, 3.098, 15.463], [-1.172, 5.492, 15.461], [-3.564, 7.867, 15.361], [-6.008, 10.316, 15.31], [-6.022, 12.712, 15.898], [-8.4, 15.105, 15.978], [1.218, 5.494, 16.077], [-1.184, 7.893, 15.976], [-3.585, 10.283, 15.916], [-10.013, 11.082, 16.482], [-0.388, 1.452, 16.603], [-2.819, 3.89, 16.601], [-5.21, 6.276, 16.486], [-7.626, 8.675, 16.454], [-9.992, 13.485, 17.134], [-0.389, 3.885, 17.204], [-2.81, 6.299, 17.143], [-5.205, 8.692, 17.062], [-7.603, 11.089, 17.072], [-7.575, 13.494, 17.68], [2.044, 3.875, 17.742], [-0.4, 6.319, 17.75], [-2.798, 8.717, 17.689], [-5.19, 11.104, 17.652], [-11.587, 11.873, 18.269], [-1.999, 2.282, 18.308], [-4.427, 4.711, 18.281], [-6.813, 7.096, 18.23], [-9.197, 9.478, 18.227], [-9.186, 11.866, 18.852], [0.429, 2.259, 18.893], [-2.018, 4.703, 18.905], [-4.43, 7.108, 18.856], [-6.806, 9.478, 18.826], [-9.196, 14.263, 19.428], [0.397, 4.676, 19.456], [-2.042, 7.102, 19.447], [-4.43, 9.483, 19.41], [-6.801, 11.858, 19.412], [2.834, 4.666, 20.006], [0.388, 7.109, 20.025], [-2.022, 9.511, 20.013], [-4.397, 11.883, 19.997], [-6.781, 14.272, 19.996], [-10.778, 12.684, 20.589], [-1.182, 3.092, 20.601], [-3.626, 5.528, 20.618], [-6.006, 7.903, 20.613], [-8.378, 10.277, 20.595], [1.226, 3.059, 21.15], [-1.222, 5.502, 21.171], [-3.636, 7.906, 21.195], [-6.002, 10.268, 21.176], [-8.393, 12.671, 21.163], [-8.399, 15.076, 21.713], [1.21, 5.476, 21.706], [-1.234, 7.906, 21.745], [-3.613, 10.277, 21.756], [-6.003, 12.67, 21.736]]}, "structure_relaxed_in_r2scan": {"lattice_angstrom": [[4.01, 4.01, 0.0], [-12.029, 12.029, 0.0], [-5.766, 4.583, 37.069]], "species": ["Ni", "Ni", "Ni", "Ni", "Ni", "Mo", "Mo", "Mo", "Mo", "Mo", "Ni", "Ni", "Ni", "Ni", "Ni", "Ni", "Ni", "Ni", "Ni", "Ni", "Ni", "Ni", "Ni", "Ni", "Ni", "Ni", "Ni", "Ni", "Ni", "Ni", "As", "As", "As", "As", "As", "Ga", "Ga", "Ga", "Ga", "Ga", "Ga", "As", "As", "As", "As", "As", "As", "Ga", "Ga", "Ga", "Ga", "Ga", "Ga", "As", "As", "As", "As", "As", "As", "Ga", "Ga", "Ga", "Ga", "Ga", "Ga", "As", "As", "As", "As", "As", "As", "Ga", "Ga", "Ga", "Ga", "Ga", "Ga", "As", "As", "As", "As", "As", "As", "Ga", "Ga", "Ga", "Ga", "Ga", "Ga", "As", "As", "As", "As", "As", "As", "Ga", "Ga", "Ga", "Ga", "Ga", "Ga", "As", "As", "As", "As", "As", "As", "Ga", "Ga", "Ga", "Ga", "Ga", "Ga", "As", "As", "As", "As", "As", "As", "Ga", "Ga", "Ga", "Ni", "Ga", "Ga", "Ga", "Ni", "As", "As", "As", "As", "As", "Ni", "Ni", "Ni", "Ni", "As", "Ni", "Ni", "Ni", "Ni", "Ni", "Ni", "Ni", "Ni", "Ni", "Ni", "Ni", "Ni", "Ni", "Ni", "Mo", "Mo", "Mo", "Mo", "Mo", "Ni", "Ni", "Ni", "Ni", "Ni", "Ni", "Ni", "Ni", "Ni", "Ni", "Ni", "Ni", "Ni", "Ni", "Ni", "Ni", "Ni", "Ni", "Ni", "Ni", "Mo", "Mo", "Mo", "Mo", "Mo", "Ni", "Ni", "Ni", "Ni", "Ni", "Ni", "Ni", "Ni", "Ni", "Ni", "Ni", "Ni", "Ni", "Ni", "Ni", "Ni", "Ni", "Ni", "Ni", "Ni", "Mo", "Mo", "Mo", "Mo", "Mo", "Ni", "Ni", "Ni", "Ni", "Ni", "Ni", "Ni", "Ni", "Ni", "Ni", "Ni", "Ni", "Ni", "Ni", "Ni"], "cartesian_positions_angstrom": [[-9.1, 11.322, -14.756], [-6.641, 8.878, -14.762], [-4.262, 6.462, -14.74], [-1.856, 4.06, -14.697], [0.503, 1.699, -14.668], [-6.631, 11.335, -14.166], [-1.851, 6.496, -14.144], [-4.236, 8.892, -14.145], [-9.087, 13.746, -14.119], [0.54, 4.086, -14.084], [0.545, 6.464, -13.626], [-4.242, 11.282, -13.66], [-6.691, 13.716, -13.64], [-1.882, 8.899, -13.606], [2.927, 4.084, -13.551], [-8.218, 9.716, -13.16], [-10.68, 12.137, -13.054], [-5.836, 7.315, -13.072], [-3.425, 4.892, -13.042], [-1.034, 2.535, -12.906], [-5.876, 9.698, -12.421], [-8.228, 12.142, -12.432], [-3.429, 7.3, -12.352], [-1.101, 4.953, -12.247], [1.379, 2.408, -12.199], [-1.059, 7.387, -11.868], [1.378, 4.884, -11.771], [-5.806, 12.128, -11.867], [-3.499, 9.824, -11.726], [-8.172, 14.477, -11.685], [-9.715, 10.548, -11.678], [-7.444, 8.189, -11.562], [-5.025, 5.758, -11.553], [-2.815, 3.203, -11.493], [-0.237, 0.79, -11.442], [-0.101, 3.486, -10.518], [-5.326, 9.896, -10.103], [-1.904, 6.126, -10.094], [-9.621, 14.036, -9.872], [-6.861, 14.036, -9.596], [-2.525, 9.964, -9.538], [-1.84, 4.061, -8.663], [-6.046, 11.911, -8.637], [1.968, 4.148, -8.633], [-5.968, 8.067, -8.465], [-10.094, 12.057, -8.442], [-2.026, 7.919, -8.378], [-8.058, 8.083, -7.151], [0.077, 4.051, -7.092], [-8.036, 11.946, -7.107], [-3.924, 3.951, -7.142], [3.924, 4.086, -7.073], [-4.034, 7.956, -6.972], [-8.03, 10.004, -5.643], [-8.02, 14.026, -5.714], [-3.996, 5.934, -5.654], [-4.011, 10.055, -5.689], [-0.019, 2.055, -5.648], [0.025, 6.019, -5.653], [-6.015, 6.015, -4.253], [-6.015, 10.024, -4.253], [-2.005, 2.005, -4.253], [-2.005, 6.015, -4.253], [-10.024, 10.024, -4.253], [-10.024, 14.034, -4.253], [-6.015, 8.019, -2.835], [-6.015, 12.029, -2.835], [-2.005, 4.01, -2.835], [-2.005, 8.019, -2.835], [-10.024, 12.029, -2.835], [2.005, 4.01, -2.835], [-4.01, 4.01, -1.418], [-4.01, 8.019, -1.418], [0.0, 0.0, -1.418], [0.0, 4.01, -1.418], [-8.019, 8.019, -1.418], [-8.019, 12.029, -1.418], [-4.01, 6.015, 0.0], [-4.01, 10.024, 0.0], [0.0, 2.005, 0.0], [0.0, 6.015, 0.0], [-8.019, 10.024, 0.0], [-8.019, 14.034, 0.0], [-2.005, 2.005, 1.418], [-2.005, 6.015, 1.418], [-10.024, 10.024, 1.418], [2.005, 2.005, 1.418], [-6.015, 6.015, 1.418], [-6.015, 10.024, 1.418], [-2.005, 4.01, 2.835], [-2.005, 8.019, 2.835], [-10.024, 12.029, 2.835], [2.005, 4.01, 2.835], [-6.015, 8.019, 2.835], [-6.015, 12.029, 2.835], [0.0, 0.0, 4.253], [0.0, 4.01, 4.253], [-8.019, 8.019, 4.253], [-8.019, 12.029, 4.253], [-4.01, 4.01, 4.253], [-4.01, 8.019, 4.253], [-0.016, 2.01, 5.662], [0.039, 5.998, 5.707], [-8.005, 10.041, 5.616], [-8.026, 14.028, 5.689], [-4.038, 6.016, 5.684], [-4.03, 10.026, 5.66], [-6.043, 10.104, 7.057], [-9.964, 10.037, 7.044], [-2.015, 5.946, 7.065], [-6.066, 6.047, 7.101], [1.953, 2.054, 7.097], [-1.946, 2.038, 7.173], [-1.982, 7.979, 8.422], [-5.804, 12.065, 8.5], [-6.138, 8.144, 8.475], [-10.091, 12.013, 8.431], [-2.007, 4.02, 8.639], [1.986, 4.005, 8.592], [-7.947, 12.758, 9.428], [-4.047, 7.966, 9.718], [-0.077, 7.662, 10.022], [-9.945, 11.596, 10.706], [0.01, 4.486, 10.074], [-8.223, 15.348, 10.107], [-7.514, 8.345, 10.587], [-5.784, 11.819, 10.833], [-5.271, 6.117, 11.031], [-7.836, 11.112, 11.577], [-4.738, 9.784, 11.482], [-2.492, 6.147, 11.661], [-10.203, 13.705, 11.641], [1.832, 4.037, 11.845], [-7.681, 13.62, 11.728], [-0.13, 6.068, 11.779], [-2.763, 8.523, 11.862], [-1.887, 2.316, 12.24], [-4.217, 4.547, 12.363], [-2.906, 10.967, 12.434], [-11.725, 12.009, 12.457], [-9.252, 9.534, 12.431], [-6.76, 9.406, 12.8], [-4.4, 7.015, 13.063], [0.248, 2.398, 13.14], [-1.849, 4.483, 13.131], [-9.292, 11.989, 13.116], [-6.783, 11.924, 13.522], [-9.268, 14.401, 13.662], [-1.878, 7.02, 13.688], [0.436, 4.722, 13.798], [-4.381, 9.436, 13.7], [-1.933, 9.429, 14.213], [-6.849, 14.331, 14.157], [2.805, 4.717, 14.314], [-4.409, 11.919, 14.166], [0.48, 7.073, 14.321], [-5.995, 7.888, 14.711], [-8.363, 10.323, 14.697], [-3.524, 5.481, 14.792], [-10.829, 12.773, 14.8], [-1.147, 3.113, 14.958], [-8.412, 12.724, 15.338], [1.232, 3.099, 15.47], [-1.16, 5.493, 15.476], [-3.562, 7.868, 15.37], [-5.992, 10.318, 15.302], [-6.006, 12.72, 15.878], [-8.391, 15.12, 15.964], [1.232, 5.494, 16.084], [-1.161, 7.896, 15.982], [-3.574, 10.293, 15.911], [-9.998, 11.09, 16.472], [-0.372, 1.463, 16.607], [-2.802, 3.893, 16.612], [-5.201, 6.286, 16.497], [-7.612, 8.686, 16.433], [-9.986, 13.487, 17.142], [-0.382, 3.887, 17.21], [-2.8, 6.3, 17.155], [-5.202, 8.695, 17.063], [-7.598, 11.092, 17.066], [-7.574, 13.492, 17.665], [2.047, 3.866, 17.748], [-0.398, 6.314, 17.76], [-2.802, 8.714, 17.684], [-5.193, 11.101, 17.643], [-11.582, 11.867, 18.272], [-1.996, 2.275, 18.319], [-4.426, 4.706, 18.288], [-6.817, 7.095, 18.231], [-9.198, 9.473, 18.223], [-9.181, 11.863, 18.849], [0.437, 2.26, 18.902], [-2.015, 4.702, 18.914], [-4.428, 7.111, 18.86], [-6.808, 9.479, 18.821], [-9.186, 14.259, 19.431], [0.401, 4.676, 19.468], [-2.037, 7.105, 19.454], [-4.43, 9.487, 19.41], [-6.801, 11.859, 19.405], [2.834, 4.659, 20.01], [0.389, 7.106, 20.034], [-2.029, 9.509, 20.016], [-4.403, 11.878, 19.992], [-6.78, 14.267, 20.0], [-10.782, 12.666, 20.595], [-1.19, 3.077, 20.61], [-3.64, 5.522, 20.629], [-6.019, 7.894, 20.616], [-8.386, 10.264, 20.6], [1.225, 3.046, 21.161], [-1.228, 5.489, 21.185], [-3.642, 7.898, 21.203], [-6.01, 10.262, 21.178], [-8.399, 12.659, 21.17], [-8.394, 15.072, 21.715], [1.217, 5.475, 21.715], [-1.237, 7.906, 21.747], [-3.623, 10.276, 21.754], [-6.001, 12.662, 21.733]]}}, {"contact_face": "(121)", "contact_strains_percent": [1.0, -3.5], "area_angstrom2": 80.4, "formula": "As44Ga40Mo17Ni80", "electron_barrier_eV": 0.72, "hole_barrier_eV": 0.51, "interface_energy_J_per_m2": 0.82, "rough_electron_barriers_at_the_semiconductors_upper_and_lower_faces_from_the_field_in_its_middle_eV": [0.9, 0.53], "k_mesh": [4, 4, 1], "largest_force_eV_per_angstrom": 0.055, "relaxation_settled": true, "thickest_mixed_layer_angstrom": 2.2, "contact_atoms": 97, "contact_atoms_over_3.6_angstrom_from_the_semiconductors": 47, "structure_from_the_learned_potential": {"lattice_angstrom": [[-8.019, -4.01, 0.0], [4.01, -8.019, 0.0], [1.274, 5.636, 36.673]], "species": ["Ni", "Mo", "Ni", "Ni", "Mo", "Ni", "Ni", "Ni", "Ni", "Ni", "Ni", "Ni", "Ni", "Ni", "Mo", "As", "As", "Ni", "Ni", "Mo", "Ni", "As", "Ni", "Ni", "Ni", "Ni", "Ni", "As", "Ni", "As", "Ni", "Ga", "Ga", "Ga", "Ga", "Ga", "As", "As", "As", "As", "As", "Ga", "Ga", "Ga", "Ga", "Ga", "As", "As", "As", "As", "As", "Ga", "Ga", "Ga", "Ga", "Ga", "As", "As", "As", "As", "As", "Ga", "Ga", "Ga", "Ga", "Ga", "As", "As", "As", "As", "As", "Ga", "Ga", "Ga", "Ga", "Ga", "As", "As", "As", "As", "As", "Ga", "Ga", "Ga", "Ga", "Ga", "As", "As", "As", "As", "As", "Ga", "Ga", "Ga", "Ga", "Ga", "As", "As", "As", "As", "As", "Ga", "Ga", "Ga", "Ga", "Ga", "Ni", "As", "Ni", "Ni", "Ni", "As", "Ni", "Ni", "Ni", "Ni", "Ni", "Ni", "Mo", "As", "As", "Ni", "Ni", "Ni", "Ni", "Ni", "Ni", "Ni", "Ni", "Ni", "Mo", "Ni", "Ni", "Ni", "Mo", "Mo", "Ni", "Ni", "Ni", "Ni", "Ni", "Ni", "Mo", "Mo", "Mo", "Ni", "Ni", "Ni", "Ni", "Ni", "Ni", "Ni", "Ni", "Ni", "Ni", "Ni", "Ni", "Mo", "Mo", "Mo", "Ni", "Ni", "Ni", "Ni", "Ni", "Ni", "Ni", "Ni", "Ni", "Ni", "Ni", "Ni", "Mo", "Mo", "Mo", "Ni", "Ni", "Ni", "Ni", "Ni", "Ni"], "cartesian_positions_angstrom": [[0.253, -6.749, -14.364], [-6.953, -4.368, -14.321], [-0.762, -1.993, -14.292], [0.781, -9.187, -14.31], [-1.584, -8.36, -14.276], [-4.551, -5.2, -14.282], [-6.429, -6.798, -14.268], [-5.084, -2.739, -14.296], [-2.688, -3.517, -14.231], [2.143, -5.232, -14.24], [-2.204, -5.958, -14.226], [-3.502, -9.988, -14.223], [2.659, -7.597, -14.203], [-4.072, -7.569, -14.159], [-0.306, -4.414, -14.032], [1.014, -7.691, -12.408], [-4.217, -3.843, -12.385], [-2.047, -1.825, -12.282], [-5.952, -5.447, -12.227], [-5.693, -7.966, -12.218], [-1.102, -6.758, -12.17], [-2.913, -8.619, -12.146], [-2.417, -10.902, -12.125], [0.122, -2.837, -12.039], [3.109, -6.348, -12.048], [-1.981, -4.362, -12.013], [-3.673, -6.281, -11.927], [-0.082, -0.532, -11.929], [-0.415, -9.52, -11.866], [0.126, -4.988, -11.263], [-4.155, -8.199, -10.24], [-2.628, -1.993, -10.055], [-2.308, -6.05, -10.027], [-5.569, -6.093, -10.022], [2.186, -5.978, -9.893], [-1.592, -10.1, -9.882], [-2.121, -3.997, -8.607], [-2.045, -8.044, -8.54], [1.948, -8.048, -8.593], [-5.947, -4.101, -8.544], [-5.908, -7.988, -8.414], [-0.011, -0.038, -7.181], [-0.101, -3.985, -7.163], [0.014, -7.984, -7.097], [-4.015, -4.022, -7.048], [-3.95, -8.041, -6.969], [-0.014, -5.978, -5.706], [-0.005, -2.008, -5.711], [-4.001, -10.096, -5.678], [-3.995, -6.01, -5.631], [-4.016, -1.985, -5.682], [-2.005, -2.005, -4.253], [2.005, -6.015, -4.253], [-6.015, -6.015, -4.253], [-2.005, -10.024, -4.253], [-2.005, -6.015, -4.253], [2.005, -8.019, -2.835], [-6.015, -8.019, -2.835], [-6.015, -4.01, -2.835], [-2.005, -8.019, -2.835], [-2.005, -4.01, -2.835], [0.0, -4.01, -1.418], [0.0, 0.0, -1.418], [-4.01, -8.019, -1.418], [-4.01, -4.01, -1.418], [0.0, -8.019, -1.418], [0.0, -2.005, 0.0], [-4.01, -10.024, 0.0], [-4.01, -6.015, 0.0], [-4.01, -2.005, 0.0], [0.0, -6.015, 0.0], [2.005, -6.015, 1.418], [-6.015, -6.015, 1.418], [-2.005, -10.024, 1.418], [-2.005, -6.015, 1.418], [-2.005, -2.005, 1.418], [2.005, -4.01, 2.835], [-6.015, -4.01, 2.835], [-2.005, -8.019, 2.835], [-2.005, -4.01, 2.835], [2.005, -8.019, 2.835], [4.01, -8.019, 4.253], [-4.01, -8.019, 4.253], [-4.01, -4.01, 4.253], [0.0, -8.019, 4.253], [0.0, -4.01, 4.253], [-4.061, -10.023, 5.685], [-3.958, -6.017, 5.686], [-0.027, -10.025, 5.65], [-0.011, -6.015, 5.686], [0.026, -2.005, 5.658], [-2.01, -2.012, 7.022], [-2.046, -10.024, 7.061], [-5.966, -6.003, 7.069], [1.954, -6.012, 7.144], [-1.968, -6.01, 7.168], [-5.997, -3.993, 8.497], [1.991, -8.09, 8.51], [1.934, -3.957, 8.544], [-2.025, -3.939, 8.544], [-1.933, -8.084, 8.576], [-4.02, -8.069, 9.865], [0.018, -0.359, 9.879], [-0.088, -3.236, 9.92], [0.092, -8.753, 9.983], [-4.035, -3.632, 9.994], [-4.203, -2.224, 11.895], [1.503, -6.448, 11.921], [-1.828, -3.195, 11.978], [-6.012, -3.938, 11.968], [-3.066, -7.254, 11.98], [-5.427, -6.471, 12.0], [-4.918, -8.759, 12.026], [1.764, -8.778, 12.004], [-4.308, -11.217, 12.024], [-0.553, -7.692, 12.029], [0.535, -4.253, 12.068], [-3.735, -4.79, 12.09], [0.133, -1.689, 12.098], [-1.5, -5.52, 12.183], [-2.545, -9.58, 12.198], [-3.204, -3.351, 14.073], [-1.552, -10.584, 14.115], [2.195, -7.382, 14.112], [-2.088, -8.163, 14.121], [-4.514, -7.382, 14.146], [-7.456, -4.2, 14.143], [-1.31, -1.79, 14.117], [1.1, -2.617, 14.18], [-0.803, -4.159, 14.151], [0.324, -8.974, 14.114], [-0.229, -6.544, 14.169], [-3.95, -9.816, 14.151], [-2.67, -5.799, 14.172], [-5.074, -4.951, 14.206], [1.671, -4.988, 14.247], [-1.658, -6.821, 16.193], [-2.978, -10.847, 16.201], [-0.327, -2.821, 16.195], [-1.116, -9.238, 16.181], [-6.475, -5.246, 16.237], [0.206, -5.228, 16.224], [-0.855, -0.429, 16.214], [-2.21, -4.413, 16.21], [-3.511, -8.443, 16.218], [0.743, -7.613, 16.187], [-4.618, -3.604, 16.219], [-5.938, -7.63, 16.251], [-2.752, -2.016, 16.203], [-4.081, -6.035, 16.226], [2.629, -6.048, 16.234], [1.199, -6.264, 18.259], [-4.171, -2.252, 18.283], [-5.484, -6.272, 18.276], [1.717, -8.685, 18.28], [-3.63, -4.669, 18.282], [-4.942, -8.699, 18.299], [-6.042, -3.869, 18.313], [0.642, -3.865, 18.288], [-0.679, -7.87, 18.257], [-4.429, -11.077, 18.296], [-1.776, -3.047, 18.291], [-3.097, -7.062, 18.278], [0.088, -1.461, 18.3], [-1.246, -5.463, 18.288], [-2.563, -9.487, 18.299], [-3.963, -9.741, 20.408], [-1.328, -1.69, 20.382], [-2.659, -5.693, 20.346], [-7.478, -4.108, 20.371], [-0.789, -4.107, 20.356], [-2.098, -8.125, 20.32], [-3.202, -3.287, 20.358], [-4.511, -7.326, 20.34], [2.161, -7.3, 20.341], [-1.619, -10.535, 20.416], [1.081, -2.494, 20.318], [-0.246, -6.494, 20.324], [-5.056, -4.922, 20.358], [1.618, -4.909, 20.355], [0.269, -8.92, 20.369]]}, "structure_relaxed_in_r2scan": {"lattice_angstrom": [[-8.019, -4.01, 0.0], [4.01, -8.019, 0.0], [1.262, 5.656, 36.666]], "species": ["Ni", "Mo", "Ni", "Ni", "Mo", "Ni", "Ni", "Ni", "Ni", "Ni", "Ni", "Ni", "Ni", "Ni", "Mo", "As", "As", "Ni", "Ni", "Mo", "Ni", "As", "Ni", "Ni", "Ni", "Ni", "Ni", "As", "Ni", "As", "Ni", "Ga", "Ga", "Ga", "Ga", "Ga", "As", "As", "As", "As", "As", "Ga", "Ga", "Ga", "Ga", "Ga", "As", "As", "As", "As", "As", "Ga", "Ga", "Ga", "Ga", "Ga", "As", "As", "As", "As", "As", "Ga", "Ga", "Ga", "Ga", "Ga", "As", "As", "As", "As", "As", "Ga", "Ga", "Ga", "Ga", "Ga", "As", "As", "As", "As", "As", "Ga", "Ga", "Ga", "Ga", "Ga", "As", "As", "As", "As", "As", "Ga", "Ga", "Ga", "Ga", "Ga", "As", "As", "As", "As", "As", "Ga", "Ga", "Ga", "Ga", "Ga", "Ni", "As", "Ni", "Ni", "Ni", "As", "Ni", "Ni", "Ni", "Ni", "Ni", "Ni", "Mo", "As", "As", "Ni", "Ni", "Ni", "Ni", "Ni", "Ni", "Ni", "Ni", "Ni", "Mo", "Ni", "Ni", "Ni", "Mo", "Mo", "Ni", "Ni", "Ni", "Ni", "Ni", "Ni", "Mo", "Mo", "Mo", "Ni", "Ni", "Ni", "Ni", "Ni", "Ni", "Ni", "Ni", "Ni", "Ni", "Ni", "Ni", "Mo", "Mo", "Mo", "Ni", "Ni", "Ni", "Ni", "Ni", "Ni", "Ni", "Ni", "Ni", "Ni", "Ni", "Ni", "Mo", "Mo", "Mo", "Ni", "Ni", "Ni", "Ni", "Ni", "Ni"], "cartesian_positions_angstrom": [[0.284, -6.744, -14.348], [-6.91, -4.354, -14.327], [-0.724, -1.987, -14.263], [0.802, -9.181, -14.301], [-1.556, -8.344, -14.272], [-4.542, -5.194, -14.282], [-6.409, -6.814, -14.252], [-5.06, -2.724, -14.256], [-2.678, -3.518, -14.245], [2.153, -5.23, -14.219], [-2.194, -5.942, -14.2], [-3.481, -9.981, -14.205], [2.696, -7.608, -14.188], [-4.056, -7.566, -14.147], [-0.289, -4.411, -14.01], [1.012, -7.711, -12.396], [-4.216, -3.858, -12.366], [-2.047, -1.852, -12.279], [-5.96, -5.446, -12.239], [-5.682, -7.972, -12.174], [-1.115, -6.785, -12.14], [-2.954, -8.632, -12.149], [-2.422, -10.909, -12.103], [0.146, -2.836, -11.99], [3.121, -6.354, -12.049], [-1.985, -4.386, -12.049], [-3.674, -6.276, -11.916], [-0.101, -0.549, -11.944], [-0.426, -9.53, -11.841], [0.122, -5.004, -11.27], [-4.144, -8.16, -10.181], [-2.643, -1.99, -10.056], [-2.292, -6.04, -10.02], [-5.635, -6.097, -10.03], [2.206, -5.982, -9.906], [-1.595, -10.087, -9.863], [-2.128, -3.993, -8.597], [-2.047, -8.033, -8.53], [1.95, -8.041, -8.589], [-5.976, -4.104, -8.538], [-5.943, -7.99, -8.407], [-0.023, -0.039, -7.174], [-0.117, -3.981, -7.156], [0.014, -7.981, -7.094], [-4.029, -4.023, -7.047], [-3.973, -8.042, -6.984], [-0.012, -5.977, -5.699], [-0.007, -2.005, -5.7], [-4.003, -10.091, -5.676], [-4.002, -6.011, -5.631], [-4.016, -1.986, -5.678], [-2.005, -2.005, -4.253], [2.005, -6.015, -4.253], [-6.015, -6.015, -4.253], [-2.005, -10.024, -4.253], [-2.005, -6.015, -4.253], [2.005, -8.019, -2.835], [-6.015, -8.019, -2.835], [-6.015, -4.01, -2.835], [-2.005, -8.019, -2.835], [-2.005, -4.01, -2.835], [0.0, -4.01, -1.418], [0.0, 0.0, -1.418], [-4.01, -8.019, -1.418], [-4.01, -4.01, -1.418], [0.0, -8.019, -1.418], [0.0, -2.005, 0.0], [-4.01, -10.024, 0.0], [-4.01, -6.015, 0.0], [-4.01, -2.005, 0.0], [0.0, -6.015, 0.0], [2.005, -6.015, 1.418], [-6.015, -6.015, 1.418], [-2.005, -10.024, 1.418], [-2.005, -6.015, 1.418], [-2.005, -2.005, 1.418], [2.005, -4.01, 2.835], [-6.015, -4.01, 2.835], [-2.005, -8.019, 2.835], [-2.005, -4.01, 2.835], [2.005, -8.019, 2.835], [4.01, -8.019, 4.253], [-4.01, -8.019, 4.253], [-4.01, -4.01, 4.253], [0.0, -8.019, 4.253], [0.0, -4.01, 4.253], [-4.064, -10.024, 5.677], [-3.957, -6.021, 5.676], [-0.028, -10.026, 5.641], [-0.007, -6.012, 5.678], [0.02, -2.009, 5.652], [-2.017, -2.015, 7.019], [-2.047, -10.04, 7.05], [-5.968, -6.011, 7.056], [1.955, -6.016, 7.143], [-1.968, -6.01, 7.155], [-6.006, -4.011, 8.471], [1.98, -8.087, 8.491], [1.926, -3.962, 8.544], [-2.036, -3.954, 8.529], [-1.936, -8.082, 8.54], [-4.007, -7.995, 9.861], [0.003, -0.35, 9.879], [-0.105, -3.219, 9.905], [0.073, -8.726, 9.965], [-4.051, -3.644, 9.981], [-4.233, -2.21, 11.855], [1.492, -6.475, 11.929], [-1.848, -3.21, 11.965], [-6.012, -3.988, 12.016], [-3.065, -7.28, 11.973], [-5.465, -6.498, 12.062], [-4.919, -8.775, 12.019], [1.765, -8.809, 12.026], [-4.302, -11.235, 12.014], [-0.546, -7.694, 12.024], [0.524, -4.276, 12.029], [-3.742, -4.815, 12.081], [0.102, -1.702, 12.097], [-1.501, -5.536, 12.184], [-2.555, -9.596, 12.193], [-3.198, -3.358, 14.054], [-1.545, -10.579, 14.102], [2.195, -7.38, 14.106], [-2.086, -8.167, 14.122], [-4.511, -7.391, 14.143], [-7.447, -4.203, 14.14], [-1.316, -1.784, 14.118], [1.106, -2.611, 14.166], [-0.806, -4.147, 14.133], [0.312, -8.968, 14.116], [-0.242, -6.536, 14.145], [-3.955, -9.812, 14.159], [-2.679, -5.797, 14.176], [-5.062, -4.943, 14.226], [1.667, -4.986, 14.233], [-1.646, -6.821, 16.191], [-2.972, -10.844, 16.209], [-0.321, -2.816, 16.188], [-1.113, -9.233, 16.19], [-6.472, -5.242, 16.242], [0.21, -5.218, 16.215], [-0.852, -0.419, 16.217], [-2.201, -4.407, 16.215], [-3.5, -8.437, 16.23], [0.753, -7.604, 16.178], [-4.598, -3.594, 16.205], [-5.923, -7.627, 16.243], [-2.746, -2.003, 16.199], [-4.074, -6.021, 16.228], [2.636, -6.035, 16.223], [1.196, -6.261, 18.258], [-4.17, -2.249, 18.292], [-5.486, -6.268, 18.288], [1.718, -8.673, 18.288], [-3.631, -4.654, 18.289], [-4.943, -8.692, 18.308], [-6.037, -3.858, 18.314], [0.646, -3.859, 18.284], [-0.678, -7.862, 18.265], [-4.415, -11.067, 18.29], [-1.764, -3.039, 18.286], [-3.086, -7.051, 18.277], [0.097, -1.449, 18.301], [-1.236, -5.449, 18.283], [-2.554, -9.472, 18.309], [-3.948, -9.732, 20.434], [-1.338, -1.682, 20.396], [-2.661, -5.686, 20.356], [-7.479, -4.103, 20.386], [-0.792, -4.094, 20.373], [-2.096, -8.107, 20.334], [-3.2, -3.277, 20.366], [-4.507, -7.319, 20.346], [2.173, -7.286, 20.338], [-1.606, -10.523, 20.406], [1.08, -2.485, 20.32], [-0.235, -6.483, 20.325], [-5.046, -4.911, 20.366], [1.624, -4.887, 20.355], [0.275, -8.904, 20.371]]}}], "notes_on_the_results": {"notes": ["in cells 1, 2, 3 and 4 the two interfaces together are rich in the semiconductor's anions, as the search could choose among a face's endings and add atoms; a real contact with fewer to draw on could have another barrier", "in 3 of its 4 cells the two crystals have mixed, so the interface isn't abrupt: the barrier there is that of the mixed layer found, and not of the contact's own crystal and face, and the interface energy includes the heat of that reaction, as far as this thin cell and short search let it go", "the search could add or remove atoms at the chemical potentials given, as if from a reservoir, and the interface energy includes what that gained; had the two crystals been their only source, with pure elements left over, the same cells would give 1.09 J/m², or less if those elements reacted in turn", "the calculated gap is 0.2 to 0.4 eV narrower than the measured one"]}, "run_times": ["structure search with the learned potential PET-MAD, 8 runs (144 to 237 atoms): 598 to 1,373 s each on 16 vCPUs (AMD EPYC).", "r²SCAN relaxation in our DFT code, 2 runs (221 to 237 atoms): 274 to 307 s each on 60 vCPUs (AMD EPYC).", "r²SCAN single point in our DFT code (237 atoms): 1,135 s on 60 vCPUs (AMD EPYC).", "r²SCAN relaxation in our DFT code, 2 runs (144 to 181 atoms): 322 to 433 s each on 16 vCPUs (AMD EPYC, Intel Xeon).", "r²SCAN single point in our DFT code (144 atoms): 381 s on 16 vCPUs (AMD EPYC).", "r²SCAN single point in our DFT code, 2 runs (181 to 221 atoms): 311 to 486 s each on 60 vCPUs (AMD EPYC)."]}